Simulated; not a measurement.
{"formula": "MnPO4", "space_group": "C2/c", "property": "band gap and magnetic moments under pressure", "method": {"name": "r²SCAN+U (U = 1.7 eV on Mn), from cells of slightly less and more volume with the shape and atoms relaxed, at 0 K", "program": "dft", "known_error": "In our tests of r²SCAN on nine mostly stiff crystals without moments, the gap's dE/d ln V was on average 1.0 eV from the measured one and its dE/dP 7 meV per GPa, though a soft crystal's error per GPa can be many times that, and those tests say nothing of a magnet's slopes."}, "notes": ["The remaining notes are on the crystal's structure and ground state.", "In our tests on oxides, the gap in r²SCAN with a U missed measured ones by 0.5 eV on average, and was about as often too wide as too narrow.", "r²SCAN+U can choose the wrong magnetic order, or give one to a crystal that really has none."], "caution": "Some of these results are doubtful; see the notes after them.", "values": {"gap_slope_with_pressure_meV_per_GPa": -22.0, "gap_slope_with_log_volume_eV": 1.65, "least_direct_gap_slope_with_log_volume_eV": null, "log_moment_slope_with_log_volume": 0.11, "hydrostatic_bulk_modulus_GPa": 75.3}, "structure": {"cell": {"a": 5.284, "b": 7.711, "c": 6.525, "beta": 95.71}, "sites": [["Mn", "4a", 0, 0, 0], ["P", "4e", 0, 0.3463, 0.25], ["O", "8f", 0.0032, 0.2389, 0.0546], ["O", "8f", 0.2401, 0.4643, 0.2676]], "relaxed_in": "r²SCAN+U (U = 1.7 eV on Mn)", "starting_structure": "a calculated one from the Alexandria database"}, "ground_state": {"method": "r²SCAN+U", "program": "dft", "energy_above_hull_meV_per_atom": 0, "band_gap_eV": 1.29, "magnetic_order": "ferromagnetic"}, "notes_on_the_results": {"notes": ["With 2% less and more volume (steps of 0.02 in ln V), and the shape and atoms relaxed, in the same magnetic order, the pressure changes by +1.63 and −1.38 GPa, which is a bulk modulus of 75.3 GPa. Each 1% of volume changes a by 0.11%, b by 0.35% and c by 0.59%, and the angles too.", "The r²SCAN+U gap changes by −34 meV when squeezed and by +32 meV when stretched, so dE/d ln V is 1.65 eV and dE/dP is −22.0 meV per GPa.", "The least direct gap changes by −78 meV when squeezed and by +62 meV when stretched. Those make no single slope. The squeezed side alone gives a dE/d ln V of 3.88 eV and the stretched side 3.11, and neither counts as a result.", "The integral of the spin density's size, which is 0.70 μB per atom, changes by −0.23% when squeezed and by +0.22% when stretched, so d ln m/d ln V is 0.11. The net moment doesn't change.", "The remaining notes are on the crystal's structure and ground state.", "The gap depends on the magnetic order: on the k-points of the final runs in r²SCAN+U, an order with opposed spins at +5.0 meV per Mn has a gap about 0.4 eV wider than the given order's."]}, "run_times": {"this_property": ["r²SCAN+U relaxation in a fixed cell, 7 runs (12 atoms, 294 k-points, spin-polarised): from 13 s (1 step) to 33 s (5 steps) on 16 vCPUs (AMD EPYC), summing to 2.8 min.", "r²SCAN+U single point with band energies, 3 runs (12 atoms, 294 k-points, spin-polarised): from 16 s (bands at 73 k-points) to 18 s (bands at 66 k-points) on 16 vCPUs, summing to 50 s.", "Together these used 58 vCPU-minutes."]}}